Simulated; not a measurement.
{"formula": "RbBaUO4", "space_group": "I4mm", "property": "electric field gradients and quadrupole couplings", "method": {"name": "r²SCAN+U (U = 1 eV on uranium)", "program": "dft", "known_error": "In our tests on 74 crystals, none a known magnet or with a U, 83 quadrupole couplings lay typically 10% from the measured ones, but small ones can be far off, and in four salts with nearly degenerate d orbitals Fe's Mössbauer splittings were mostly 1.6 to 3 times too large."}, "notes": ["The gradients are for atoms at rest. Vzz is the tensor's principal value of largest size. A coupling is the size of eQVzz/h, for the isotope's tabulated quadrupole moment Q (Stone, IAEA, INDC(NDS)-0833, 2021). A site's number counts its element's sites in the structure's order.", "Spin–orbit coupling is left out, which can move the gradients at and beside U. In our tests it moved some heavy elements' by next to nothing, and Bi's in Bi₂Se₃ by over half.", "The gradients are those of the magnetic state, whose order, uneven filling of the orbitals or slight distortion can give a site a gradient or an asymmetry that the structure's symmetry forbids. Where it makes a site's atoms differ, the largest is given. An NQR line leaves out the hyperfine field of that order, which would split it.", "The remaining notes are on the crystal's structure and ground state.", "The ground state's moments on uranium are the spins alone, without the orbital moments that spin–orbit coupling brings. The real moments on uranium, and their order, may be quite different, or they may vanish.", "In our tests on UO₂, CeO₂ and CeF₃, the gap in r²SCAN+U was about 1 to 3 eV too narrow (against the measured gaps in Chen and Kaltsoyannis, J. Phys. Chem. C 126, 11426, 2022; Lukens et al., Chemical Science, 2023; and Itoh et al., Journal of Luminescence, 2009).", "With spin–orbit coupling a gap in r²SCAN+U is usually too narrow, so it needn't be nearer the real one than the gap without.", "r²SCAN+U can choose the wrong magnetic order, or give one to a crystal that really has none."], "caution": "Some of these results are doubtful; see the notes after them.", "structure": {"cell": {"a": 4.41, "c": 13.506}, "sites": [["Rb", "2a", 0, 0, 0], ["Ba", "2a", 0, 0, 0.2981], ["U", "2a", 0, 0, 0.6461], ["O", "2a", 0, 0, 0.4943], ["O", "2a", 0, 0, 0.7987], ["O", "4b", 0, 0.5, 0.1594]], "relaxed_in": "r²SCAN+U (U = 1 eV on uranium)", "starting_structure": "a calculated one from the Alexandria database"}, "values": {"sites": {"Rb": {"Vzz_1e21_V_per_m2": -2.68, "asymmetry": 0.0, "Vzz_axis": "along c (towards a neighbouring O)", "isotope": "87Rb", "quadrupole_coupling_size_MHz": 8.66, "highest_NQR_line_MHz": 4.33}, "Ba": {"Vzz_1e21_V_per_m2": -9.46, "asymmetry": 0.0, "isotope": "137Ba", "quadrupole_coupling_size_MHz": 54.0, "highest_NQR_line_MHz": 27.0}, "U": {"Vzz_1e21_V_per_m2": null}, "O1": {"Vzz_1e21_V_per_m2": -0.091, "asymmetry": 0.0, "isotope": "17O", "quadrupole_coupling_size_MHz": 0.056, "highest_NQR_line_MHz": 0.017}, "O2": {"Vzz_1e21_V_per_m2": -0.87, "asymmetry": 0.0, "isotope": "17O", "quadrupole_coupling_size_MHz": 0.537, "highest_NQR_line_MHz": 0.161}, "O3": {"Vzz_1e21_V_per_m2": -1.55, "asymmetry": 0.85, "isotope": "17O", "quadrupole_coupling_size_MHz": 0.961, "highest_NQR_line_MHz": 0.26}}}, "ground_state": {"method": "r²SCAN+U", "program": "dft", "energy_above_hull_meV_per_atom": 0, "magnetic_order": "antiferromagnetic"}, "notes_on_the_results": {"notes": ["In 10²¹ V/m², Vzz comes out as −7.8 (asymmetry 0.00) at U. That isn't given as a value, since the f shell may be partly filled, and this calculation can't be relied on for which of its orbitals are filled.", "Where the asymmetry is near 1, Vzz's sign and axis say little.", "The remaining notes are on the crystal's structure and ground state.", "The electrons with a U may settle in several states, and this is the lowest that a search found in this cell."]}, "run_times": {"this_property": ["r²SCAN+U single point with electric field gradients (14 atoms, 144 k-points, spin-polarised): 21 s on 16 vCPUs (AMD EPYC)."]}}